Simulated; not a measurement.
{"formula": "ErCuSn", "space_group": "P6_3/mmc", "property": "surface energy and work function", "of": {"face": "(2 0 -2 1)", "terminations": ["Er, with Sn at 0.16 Å beneath it as cut", "Sn, with Cu at 0.62 Å beneath it as cut"]}, "method": {"name": "r²SCAN on a slab", "program": "our DFT code", "known_error": "In our r²SCAN tests, work functions were 0.2 eV too low on average and up to 0.7 (37 faces of 16 crystals), and five elements' mean surface energies within 21% of measurement; compounds' are untested."}, "notes": ["The surface stress is rough: in our test on one face of a metal, it went from 0.8 to 1.9 N/m with the mesh and the thickness.", "The cut breaks 16.2 Er–Cu (3.16 Å), 13.3 Er–Sn (3.16 Å), 8.8 Cu–Sn (2.57 Å) and 1.5 Er–Er (3.68 Å) bonds per nm², for the two new faces together.", "The slab's two sides differ, so its energy and stress are their means, and any pair of numbers is in the order of the terminations.", "The slab is bare and stoichiometric. A learned potential (PET-OMat) chose its cut and starting positions, from which r²SCAN relaxed it, with its middle held. A reconstruction may have been missed, and no other thickness was tried.", "The values leave out spin–orbit coupling.", "The remaining notes are on the crystal's structure and ground state.", "A real form can lie above another if it is made at high pressure or temperature. DFT can also misrank two forms, as r²SCAN puts rutile above anatase, and hcp Co above bcc.", "Er is calculated as trivalent, with its 4f electrons held in the core, so their moment and levels are left out. Its PAW file is pslibrary's, regenerated with an added f projector that was set by agreement with VASP.", "The ground state's values with spin–orbit coupling are our DFT code's without it, plus the changes that VASP finds in r²SCAN, since our DFT code can't add it with our PAW files that hold 4f electrons in the core."], "caution": "Some of these results are doubtful; see the notes after them.", "structure": {"cell": {"a": 4.456, "c": 7.363}, "sites": [["Er", "2a", 0, 0, 0], ["Cu", "2c", "1/3", "2/3", 0.25], ["Sn", "2d", "1/3", "2/3", 0.75]], "relaxed_in": "r²SCAN", "starting_structure": "a calculated one from the Materials Project", "slab": {"atoms": 36, "thickness_A": 11.2, "surface_cell": {"a": 4.46, "b": 15.39, "gamma": 81.7}}}, "values": {"mean_surface_energy_J_per_m2": 1.43, "work_function_eV": [3.73, 4.42], "mean_tensile_surface_stress_averaged_over_directions_N_per_m": 0.9, "outer_atoms_move_out_from_slab_middle_A": [{"Er": -0.59}, {"Sn": -0.01}]}, "ground_state": {"method": "r²SCAN", "program": "our DFT code", "energy_above_hull_meV_per_atom": 80, "magnetic_order_without_4f_moments": "none"}, "notes_on_the_results": {"notes": ["Relaxing forms new Cu–Sn bonds of 2.63 Å in place of severed ones.", "Relaxed in a learned potential, the crystal itself gains a little by distorting, which may have lowered this surface energy by up to 0.14 J/m².", "Another cut of this face gives 1.39 J/m².", "The remaining notes are on the crystal's structure and ground state.", "The crystal lies 80 meV per atom above another structure of this formula, one built by analogy with a form of ErAuSn, in space group F-43m."]}, "run_times": {"this_property": ["The learned potential PET-OMat, first guess at the structure, which DFT may not use (6 atoms): 7 s on 4 vCPUs (AMD EPYC).", "The learned potential PET-OMat, screening and relaxations of candidate slabs, 4 runs (at most 112 atoms): from 71 s (1 face) to 5.8 min (13 faces) on 16 vCPUs (AMD EPYC), summing to 11 min.", "Our DFT code, r²SCAN relaxation in a fixed cell, 7 runs (cell with vacuum): from 69 s (42 atoms, 20 k-points, 6 steps) to 4.6 min (60 atoms, 15 k-points, 8 steps) on 16 vCPUs (AMD EPYC), summing to 19 min.", "Our DFT code, r²SCAN single point, 11 runs: from 35 s (6 atoms, 1,519 k-points) to 6.7 min (60 atoms, 28 k-points, cell with vacuum) on 16 vCPUs, summing to 27 min.", "Our DFT code, r²SCAN single point (6 atoms, 1,820 k-points): 2.1 min on 4 vCPUs (Intel Xeon).", "Together these used 15 vCPU-hours.", "These runs were for 7 cuts of its faces together."]}}